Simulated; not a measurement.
{"formula": "NaCl", "space_group": "Fm-3m", "property": "the electronic and static permittivities, Born charges and optical vibrations at Γ", "method": {"name": "the dielectric response, starting from the crystal as relaxed in r²SCAN+D3", "program": "our DFT code", "run_in": "r²SCAN+D3", "as_run": ["Our DFT code calculated the response to a field and the vibrations at Γ by perturbation theory in r²SCAN+D3, for the relaxed crystal."], "by_quantity": ["birefringence: r²SCAN+D3, of the electrons alone, at long wavelengths; in size", "refractive index: r²SCAN+D3, of the electrons alone, at long wavelengths"], "in_general": "Perturbation theory gives the electronic permittivity and, except in most magnets, the Born charges. Where it can't take the ground state's functional, another stands in. Harmonic vibrations give the ions' part. Against measurements, r²SCAN's electronic permittivity was typically 5% off (HSE06's 2%), at worst 31% high or 66% low, and the top frequency 3%. Across 120 crystals, r²SCAN's static permittivity was typically 4% off below 20, and 21% above. Our DFT code gives the electrons' response and force constants. A repeat uses VASP. Our own scripts take slopes where runs give only forces or Berry phases, impose symmetry and sum rules, find the modes, and apply Gonze and Lee's formulas."}, "notes": ["Our DFT code calculated the response to a field and the vibrations at Γ by perturbation theory in r²SCAN+D3, for the relaxed crystal."], "values": {"electronic_permittivity": 2.44, "static_permittivity": 5.2, "refractive_index": 1.561, "birefringence": 0, "lowest_optical_vibration_at_Γ_in_cm⁻¹": 185, "highest_vibration_at_Γ_without_the_longitudinal_shift_in_cm⁻¹": 185, "highest_vibration_at_Γ_with_the_longitudinal_shift_in_cm⁻¹": 270}, "structure": {"cell": {"a": 5.555}, "sites": [["Na", "4a", 0, 0, 0], ["Cl", "4b", 0.5, 0.5, 0.5]], "relaxed_in": "r²SCAN+D3", "starting_structure": "a measured one from the Crystallography Open Database"}, "notes_on_the_results": {"notes": ["Electronic permittivity ε∞, with the ions held: 2.44. Well below the gap and above the vibrations, the mean gives a refractive index of 1.561.", "Born charges in e, as means over directions: Na +1.07, Cl −1.07.", "Static permittivity, with the ions free and the cell held: 5.18. The ions' part comes from the vibration at 185 cm⁻¹, whose kinetic energy is 61% Na and 39% Cl.", "Optical vibrations at Γ, without the longitudinal shift, in cm⁻¹: 185* (×3). Those marked * are infrared-active. With the field that a long polar wave brings, the highest frequency in any direction is 270 cm⁻¹."]}, "run_times": {"this_calculation": ["Our DFT code, r²SCAN+D3 DFPT Γ-point phonons, permittivity and Born charges with their ground state (2 atoms, 6×6×6 k-mesh): 4 s on 4 vCPUs (Intel Xeon)."]}}